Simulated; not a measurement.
{"formula": "Bi4Si3O12", "space_group": "I-43d", "property": "surface energy and band edges", "of": {"face": "(2 1 1)", "terminations": ["half a plane of Bi2O, with O at 0.32 Å beneath it as cut", "half a plane of Bi2O, with O at 0.59 Å beneath it as cut"]}, "method": {"name": "r²SCAN on a slab", "program": "dft"}, "notes": ["The cut leaves half of one plane on each side, and a face that ends in a whole plane can have very different values.", "The cut breaks 13.8 Bi–O (2.18 to 2.60 Å) and 0.8 Si–O (1.63 Å) bonds per nm², for the two new faces together.", "The slab's two sides differ, so its energy and stress are their means, and any pair of numbers is in the order of the terminations.", "The slab is bare and stoichiometric. A learned potential (PET-OMat) chose its cut.", "The values leave out spin–orbit coupling.", "The remaining notes are on the crystal's structure and ground state.", "With spin–orbit coupling a gap in r²SCAN is usually too narrow, so it needn't be nearer the real one than the gap without."], "caution": "Some of these results are doubtful; see the notes after them.", "values": {"mean_surface_energy_J_per_m2": null, "ionisation_energy_eV": null, "electron_affinity_eV": null}, "structure": {"cell": {"a": 10.311}, "sites": [["Bi", "16c", 0.0839, 0.0839, 0.0839], ["Si", "12a", 0.375, 0, 0.25], ["O", "48e", 0.038, 0.1179, 0.6903]], "relaxed_in": "r²SCAN", "starting_structure": "a measured one from the Crystallography Open Database", "slab": {"atoms": 190, "thickness_A": 21.0, "surface_cell": {"a": 8.93, "b": 14.58, "gamma": 90.0}}}, "ground_state": {"method": "r²SCAN", "program": "dft", "energy_above_hull_meV_per_atom": 0, "magnetic_order": "none"}, "notes_on_the_results": {"notes": ["As cut, the slab has an electric field inside, from a polar cut or from charge that passes between its sides, and it wasn't relaxed. Another termination of this face needn't have one. Such a field tilts a slab's levels, and makes its energy depend on its thickness. So its figures are unreliable, and none is given as a value.", "The remaining notes are on the crystal's structure and ground state.", "The ground state's band edges weren't searched for again with spin–orbit coupling, so its gap with that may be too wide.", "Without spin–orbit coupling, a wide gap in r²SCAN of an oxide of Bi is typically within about 10% of the measured edge of absorption."], "on_the_method": {"known_error": "None applies, since it gives no value."}}, "run_times": {"this_property": ["The learned potential PET-OMat, first guess at the structure, which DFT may not use (38 atoms): 9 s on 4 vCPUs (Intel Xeon).", "The learned potential PET-OMat, screening and relaxations of candidate slabs, 6 runs: from 10 s (at most 128 atoms) to 11 min (at most 200 atoms, 5 faces) on 16 vCPUs (Intel Xeon), summing to 27 min.", "r²SCAN relaxation in a fixed cell, 4 runs (cell with vacuum): from 3.7 min (76 atoms, 4 k-points, 10 steps) to 75 min (152 atoms, 2 k-points, 26 steps) on 16 vCPUs, summing to 1.8 h.", "r²SCAN relaxation in a fixed cell (228 atoms, 6 k-points, cell with vacuum, 37 steps): 5.9 h on 32 vCPUs (AMD EPYC).", "r²SCAN single point, 10 runs: from 28 s (76 atoms, 4 k-points, cell with vacuum) to 60 min (228 atoms, 6 k-points, cell with vacuum) on 16 vCPUs, summing to 2.9 h.", "r²SCAN single point, 5 runs (38 atoms): from 23 s (20 k-points) to 1.7 min (36 k-points) on 4 vCPUs, summing to 5.0 min.", "r²SCAN single point, 4 runs (cell with vacuum): from 51 min (228 atoms, 24 k-points) to 2.0 h (228 atoms, 4 k-points) on 32 vCPUs, summing to 5.7 h.", "r²SCAN single point with band energies (114 atoms, 9 k-points, bands at 20 k-points, cell with vacuum): 13 min on 16 vCPUs (AMD EPYC).", "r²SCAN single point with band energies (38 atoms, 3×3×3 k-mesh, bands at 1 k-point): 24 s on 4 vCPUs (Intel Xeon).", "r²SCAN single point with band energies (228 atoms, 6 k-points, bands at 14 k-points, cell with vacuum): 48 min on 32 vCPUs (AMD EPYC).", "HSE06 single point with band energies (38 atoms, 3×3×3 k-mesh, bands at 3 k-points): 2.5 min on 16 vCPUs (AMD EPYC).", "HSE06 single point (76 atoms, 4 k-points, cell with vacuum): 41 min on 16 vCPUs (AMD EPYC).", "r²SCAN single point, with its SCF unconverged (228 atoms, 4 k-points, cell with vacuum): 84 min on 16 vCPUs (AMD EPYC).", "Together these used 517 vCPU-hours.", "These runs were for 5 cuts of its faces together."]}}